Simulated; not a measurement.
{"formula": "PdF2", "space_group": "Pa-3", "property": "lattice thermal conductivity", "of": {"temperature_K": 600}, "method": {"name": "the phonons' Boltzmann equation with three-phonon, four-phonon and isotope scattering but none by spins, and wave-like tunnelling between branches, on forces from r²SCAN", "program": "The DFT code, phono3py 4.13 and FourPhonon 1.3, with our own scripts for the force constants", "known_error": "In our tests near 300 K, some in PBEsol, crystals that were too anharmonic for this method or had imaginary modes came out at 0.3 to 4 times the measured value."}, "notes": ["Wavevectors q are in the reciprocal axes of the conventional cell.", "The remaining notes are on the crystal's structure and ground state.", "The measured crystal that matches it was made under high pressure, and may be only metastable at normal pressure.", "r²SCAN can choose the wrong magnetic order, or give one to a crystal that really has none."], "caution": "Some of these results are doubtful; see the notes after them.", "structure": {"cell": {"a": 5.331}, "sites": [["Pd", "4a", 0, 0, 0], ["F", "8c", 0.3432, 0.3432, 0.3432]], "relaxed_in": "r²SCAN", "starting_structure": "a measured one from the Crystallography Open Database"}, "values": {"conductivity_W_per_m_K": null}, "ground_state": {"method": "r²SCAN", "program": "dft", "energy_above_hull_meV_per_atom": 0, "magnetic_order": "antiferromagnetic"}, "notes_on_the_results": {"notes": ["The conductivity isn't settled, since in displacements as large as thermal motion's at 600 K the cubic forces are 32.3% of the harmonic ones, and we trust force constants of the lattice at rest only up to 30%. Its phonons' widths are on average 3.3% of their frequencies. The fitted force constants give no imaginary phonon.", "The solution itself came to 4.71 W/(m K), as a mean over directions. That and the figures below may be far off, and count as no values. In our tests, crystals that were too anharmonic mostly came out at 0.4 to 0.9 times their measured conductivities, but CuI at 4 times. The force constants were fitted to the forces in 62 randomly displaced supercells, with Born charges found by perturbation theory with PBEsol+U, on the crystal as relaxed in that, with a U of 3.5 eV on Pd.", "The forces are those of the antiferromagnetic state that was calculated, at 0 K. Its spins then have less symmetry than the crystal, so the fit averages the force constants over their domains, and misses the harmonic forces by 0.6%. Heat that the spins carry is left out, and so is their scattering of phonons. That scattering would lower the lattice's part, above all where the spins are disordered. In our test at 300 K, MnF₂, MnO and MnTe, and NiO and Fe₂O₃ with a U, came out at 0.7 to 1.4 times their measured conductivities, but Cr₂O₃ at 3.4 times.", "The heat capacity is 3.17 MJ/(m³ K). In displacements as large as classical thermal motion's, the cubic forces are 32% of the harmonic ones. The strongest bonds set that figure, which says little of a loosely held atom. Over all the modes, most of which carry little heat, the phonons' widths are on average 3.3% of their frequencies, and would be 1.9% without four-phonon scattering. Four-phonon collisions make 20% of the scattering of those that carry the heat.", "Half of the heat is carried by phonons below 75 cm⁻¹, and nine tenths below 150, in a spectrum that reaches 435 and whose widest gap runs from 247 to 307. Half is carried by free paths of over 13 nm, in modes that hold 2.3% of the heat capacity. Half is carried by phonons that are faster than 2.2 km/s, and half by those that live longer than 5.0 ps. These medians follow whichever modes still carry the heat, so more scattering can raise them.", "By frequency, in steps of 20 cm⁻¹ from zero, the shares of the heat are 7, 15, 16, 18, 14, 12, 7, 3 and 4%, with 5% above 180. By branch, counted from the lowest at each wavevector, the first 6 carry 27, 18, 21, 6, 4 and 4%, and the other 30 together 20%.", "These are the 8 modes with the largest shares of the heat on this mesh of 729 wavevectors, each with its number of equivalent wavevectors, its frequency, speed and lifetime, and their joint share: branch 3 at q = (1/9, 0, 0), ×6, 34 cm⁻¹, 4.8 km/s, 27 ps, 5.9%; branch 1 at q = (1/9, 1/9, 0), ×12, 20 cm⁻¹, 2.0 km/s, 60 ps, 3.9%; branch 3 at q = (1/9, 1/9, 0), ×12, 50 cm⁻¹, 4.9 km/s, 9.2 ps, 3.6%; branch 3 at q = (2/9, 1/9, 1/9), ×24, 84 cm⁻¹, 4.4 km/s, 5.0 ps, 2.3%; branch 2 at q = (1/9, 1/9, 0), ×12, 26 cm⁻¹, 2.7 km/s, 16 ps, 1.9%; branch 2 at q = (1/9, 0, 0), ×6, 18 cm⁻¹, 2.6 km/s, 27 ps, 1.8%; branch 1 at q = (2/9, 1/9, 1/9), ×24, 38 cm⁻¹, 2.4 km/s, 12 ps, 1.7%; branch 1 at q = (1/9, 0, 0), ×6, 18 cm⁻¹, 2.6 km/s, 26 ps, 1.6%. The modes nearest Γ also stand for the longer waves that the mesh misses, so their shares, and those of the lowest frequencies, depend on the mesh. The four-phonon rates are sampled at random, so the lifetime and share of a mode that is scattered mostly that way can be far off.", "It would be 27% higher without four-phonon scattering, 1% higher with one isotope of each element, and 1% lower by relaxation times, which treat every collision as resisting the flow. Tunnelling between modes gives 7% of it, or 0.34 W/(m K), which is left out of the shares of the heat above. Our own correction for the longest sound waves, which phono3py's mesh samples poorly, gives 8% of the conductivity. In grains of 100 nm, whose walls scatter every phonon, it is 3.88 W/(m K), or 82% as much. Of the heat in those grains, tunnelling aside, half is carried below 82 cm⁻¹ and nine tenths below 159, and the lowest three branches carry 61%. Tunnelling isn't calculated again for the mean values without four-phonon scattering, with one isotope of each element and in grains, but is held at 0.34 W/(m K).", "By the fitted force constants, the lowest optical mode at Γ is 110 cm⁻¹, with 74% of its kinetic energy on Pd and 26% on F; and the lowest mode of the waves that double the cell, at X, is 75 cm⁻¹, moving the atoms mostly across the wavevector, with 73% of its kinetic energy on Pd and 27% on F.", "A separate calculation of its harmonic spectrum, by frozen waves, found no imaginary mode at its own wavevectors.", "The remaining notes are on the crystal's structure and ground state.", "In its magnetic order, a distortion strains the crystal by up to 1.8% and shifts atoms by up to 0.03 Å, which is averaged out in the structure that is given.", "Without a U, the gap in r²SCAN of a compound with moments on an open d shell can be several times too narrow."]}, "run_times": {"this_property": ["Drawing of randomly displaced supercells: 1 s on 4 vCPUs (Intel Xeon).", "r²SCAN single point, 66 runs (spin-polarised): from 13 s (36 atoms, 9 k-points) to 61 s (60 atoms, 9 k-points) on 16 vCPUs, summing to 29 min.", "PBEsol+U single point, 2 runs (12 atoms, spin-polarised): 11 s (54 k-points) and 30 s (250 k-points) on 4 vCPUs (AMD EPYC).", "PBEsol+U relaxation (12 atoms, 54 k-points, spin-polarised, 5 steps): 15 s on 4 vCPUs (AMD EPYC).", "PBEsol+U single point with band energies, 3 runs (12 atoms, 250 k-points, spin-polarised): from 11 s (bands at 23 k-points) to 17 s (bands at 130 k-points) on 16 vCPUs (AMD EPYC), summing to 39 s.", "PBEsol+U single point with band energies (12 atoms, 250 k-points, bands at 11 k-points, spin-polarised): 27 s on 4 vCPUs (AMD EPYC).", "PBEsol+U DFPT permittivity and Born charges with their ground state (12 atoms, 96 k-points, 384-point k-mesh for the field's response in a reduced basis, spin-polarised): 2.0 min on 16 vCPUs (AMD EPYC).", "phono3py and FourPhonon, phonon Boltzmann transport with three-phonon scattering and randomly sampled four-phonon processes, after a fit of force constants to given forces (12 atoms, 729 three-phonon q-points): 98 s on 16 vCPUs (AMD EPYC).", "Together these used 8.8 vCPU-hours."]}}